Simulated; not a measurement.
{"formula": "IrHCl6", "space_group": "C2/m", "property": "magnetic ground state among collinear orders", "method": {"name": "r²SCAN+rVV10", "program": "The DFT code, and the DFT code for spin–orbit coupling, in r²SCAN's locally collinear form", "known_error": "On oxides and halides that come out as metals without a U in our tests, it told rightly whether a magnet has a net moment or is an antiferromagnet in 25 of 44, and gave moments to 32 of 38 that have no magnetic order. Its competing phases and elements may have used any of our builds. Put on one zero, their energies agreed within 0.13 meV per atom in nine of ten, but about one magnetic run in fifty ended in another state."}, "notes": ["The moments are spins alone, and a site's is that within a sphere whose radius is about 0.4 of its atom's shortest bond. That holds only a third to three quarters of a 4d or 5d ion's spin.", "A label such as Cl2 counts that element's sites, in the structure's order.", "The values with spin–orbit coupling rest on a further run, with no atom moved and the spins started along c. All the others leave it out.", "The ground state's two gaps alone don't show whether spin–orbit coupling has inverted the bands.", "Without a U, r²SCAN+rVV10 can turn an insulating oxide or halide with moments into a metal.", "The magnetic orders were compared without spin–orbit coupling, which is strong on Ir, and can change which is lowest.", "r²SCAN+rVV10 can give a metal moments that are too large, or that the real one lacks, and can choose the wrong order."], "caution": "Some of these results are doubtful; see the notes after them.", "values": {"magnetic_order": "antiferromagnetic", "kind_of_order_is_decided_in_this_method": false, "net_moment_μB_per_formula_unit": 0.0, "site_moments_μB": {"Ir": [0.75, -0.75], "Cl2": [0.12, -0.12]}, "with_spin_orbit": {"sizes_of_spin_moments_μB": {"Ir": 0.61}}, "without_it_on_the_same_k_points": {"sizes_of_spin_moments_μB": {"Ir": 0.76}}, "list_of_orders": [{"order": "the ground state's order (spins opposed in all of the Ir–Ir pairs at 5.96 Å and all at 5.99 Å)", "energy_meV_per_magnetic_atom": -0.9}, {"order": "parallel spins", "energy_meV_per_magnetic_atom": 0}, {"order": "spins opposed in all of the Ir–Ir pairs at 5.96 Å and none at 5.99 Å", "energy_meV_per_magnetic_atom": 1.7}, {"order": "spins opposed in none of the Ir–Ir pairs at 5.96 Å and half at 5.99 Å", "energy_meV_per_magnetic_atom": 5.2}]}, "structure": {"cell": {"a": 6.093, "b": 10.296, "c": 5.979, "beta": 113.24}, "sites": [["Ir", "2a", 0, 0, 0], ["H", "2c", 0, 0, 0.5], ["Cl", "4i", 0.216, 0, 0.751], ["Cl", "8j", 0.2456, 0.1575, 0.2373]], "relaxed_in": "r²SCAN+rVV10", "starting_structure": "a calculated one from the Alexandria database"}, "ground_state": {"method": "r²SCAN+rVV10", "program": "The DFT code, and the DFT code for spin–orbit coupling, in r²SCAN's locally collinear form", "energy_above_hull_meV_per_atom": 40}, "notes_on_the_results": {"notes": ["By their coarse meshes of k-points, the list's energies can be several meV off.", "The magnetic order is undecided, since the lowest states are too close to rank with confidence. One of them has a net moment of 2.0 μB per formula unit, and the values are for another. Spins are opposed in all of the Ir–Ir pairs at 5.98 Å and in none at 6.09 Å.", "This is the lowest state found from 12 collinear starts. The list's distances and energies, per Ir, are from rougher runs with fewer k-points, on the structure relaxed from parallel spins. With the two compared states relaxed and with the full k-points, this state lies 2.4 meV per Ir below parallel spins. The list leaves out further states, from +6.0 up.", "By the formula's charges, its Ir has four 5d electrons, and in an octahedron spin–orbit coupling usually leaves such an ion with no moment (J = 0). So the real crystal may well have no moments on Ir, and no order of them. In our tests K₂OsBr₆ and Ba₂YIrO₆ kept their moments even with the coupling, though both are really non-magnetic (Warzanowski et al., doi:10.1103/PhysRevB.108.125120, 2023; and Hammerath et al., arXiv:1707.06027, 2017).", "The run with the coupling has a gap of 0.07 eV, and the ground state has none without it, where one under 0.05 eV counts as none. The run with the coupling was started afresh, and also from larger moments. The starts ended within 0.1 meV per atom of each other, and the first is given. The spins' common axis was held where it started, and another may be lower in energy.", "With spin–orbit coupling, Ir's spin density can point many ways within each atom, and r²SCAN has no unique form for that. The run with it takes the locally collinear form, which follows the spin's direction at each point. The gap and Ir's spin can depend strongly on that choice, and on the code. The projected form, which is the DFT code's default and takes only the spin along one axis, tends to give narrower gaps, and the multicollinear form wider ones. None is known to be the most accurate.", "The integral of the spin density's size, whatever its direction, is 1.43 μB per formula unit with the coupling and 1.74 without it."]}}